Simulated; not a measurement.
{"formula": "Sr2ZnP2", "space_group": "Cmc2_1", "property": "spontaneous polarisation and its reversal", "method": {"name": "r²SCAN+rVV10, by the Berry phase along a path from a relaxed non-polar structure, at 0 K", "program": "The DFT code, with our own scripts for that structure, the path, the branch and the barrier", "known_error": "In our tests on 22 ferroelectric phases, the polarisation at 0 K was typically 28% from the one measured at finite temperature and usually too high, by half or more in all five with barriers under 5 meV per atom. At worst it was 6.6 times the measured one in SrBi₂Ta₂O₉ and 3.5 times in Sn₂P₂S₆, or 1.9 and 2.3 times other published values, which we took up only after seeing those misses. No measurement tests the barrier or the field."}, "notes": ["The polarisation is the change from the reference, a non-polar structure halfway to the reversed crystal, on the one branch that the Berry phase follows over 7 points of a path from there to the crystal, which are interpolated and not relaxed. It is the charge that this route carries, and one that moves other atoms, or turns whole molecules, can give another size or the opposite sign.", "The reference was relaxed with its symmetry held, and is given with its own axes, origin and order of sites.", "The shifts of the crystal's sites run from the reference to the crystal, and are measured from the mean of the P atoms.", "The reference is the top of the path. Another route could be easier.", "The ideal field comes from the path's steepest slope of the energy against the polarisation, with the whole crystal turning over at once. Real crystals switch at far lower fields, by moving the walls between domains, if they don't break down first.", "Of five far references that were found, DFT was given only the two that a learned potential, PET-OMat, chose after relaxing each itself. No value here is the potential's.", "References were sought only in the crystal's primitive cell. An antipolar order that needs a larger cell wasn't tried, and could lie far lower, even below the crystal.", "The remaining notes are on the crystal's structure and ground state.", "The gap in r²SCAN+rVV10 is typically 20 to 30% too narrow, by our tests."], "caution": "Some of these results are doubtful; see the notes after them.", "values": {"spontaneous_polarisation_μC_per_cm2": 12.3, "switching_barrier_upper_bound_meV_per_atom": 65.8, "polar_well_depth_upper_bound_meV_per_atom": 65.8, "ideal_switching_field_upper_bound_MV_per_cm": 43.3, "its_components_along_the_axes_μC_per_cm2": {"c": -12.3}, "quanta_between_branches_μC_per_cm2": {"c": 47.4}, "shifts_along_the_polarisation_Å": {"Sr1": 0.07, "Sr2": -0.51, "Zn": 0.88, "P1": 0.28, "P2": -0.28}, "reference_band_gap_eV": 0.84, "reference_energy_above_the_crystal_meV_per_atom": 65.8, "reference_structure": {"space_group": "Cmcm", "cell": {"a": 4.216, "b": 16.072, "c": 7.737}, "sites": [["Sr", "4a", 0, 0, 0], ["Sr", "4c", 0, 0.2008, 0.25], ["Zn", "4c", 0, 0.4091, 0.25], ["P", "4c", 0, 0.5602, 0.25], ["P", "4c", 0, 0.8376, 0.25]]}}, "structure": {"cell": {"a": 4.197, "b": 16.093, "c": 7.395}, "sites": [["Sr", "4a", 0, 0.0348, 0], ["Sr", "4a", 0, 0.2064, 0.3281], ["Zn", "4a", 0, 0.4054, 0.1412], ["P", "4a", 0, 0.165, 0.7215], ["P", "4a", 0, 0.4385, 0.7982]], "relaxed_in": "r²SCAN+rVV10", "starting_structure": "a calculated one from the Alexandria database"}, "ground_state": {"method": "r²SCAN+rVV10", "program": "dft", "energy_above_hull_meV_per_atom": 0, "magnetic_order": "none"}, "notes_on_the_results": {"notes": ["The path has a gap at every point that was calculated.", "The search went on to far references, which take a large shear, or a shift of over 1.2 Å for some atom or 0.56 Å as a root mean square. Their paths' values are printed only for comparison, since a real crystal may well not switch by so long a route.", "A far one, in space group P2_1/c, lies 138 meV per atom above the crystal. Its unrelaxed path's barrier is 178 meV per atom, and it carries 12.3 μC/cm².", "A far one, in space group P-1, lies 250 meV per atom above the crystal. It gives no polarisation, since it has no gap, or one under 0.15 eV, in r²SCAN+rVV10 (whose gaps are usually too narrow)."]}, "run_times": {"this_property": ["r²SCAN+rVV10 relaxation (10 atoms, 48 k-points, 6 steps): 17 s on 4 vCPUs (AMD EPYC).", "r²SCAN+rVV10 relaxation, 5 runs (10 atoms): from 6 s (80 k-points, 2 steps) to 24 s (160 k-points, 5 steps) on 16 vCPUs, summing to 62 s.", "r²SCAN+rVV10 single point (10 atoms, 160 k-points): 13 s on 4 vCPUs (Intel Xeon).", "r²SCAN+rVV10 single point, 2 runs (10 atoms): 13 s (144 k-points) and 24 s (350 k-points) on 16 vCPUs (Intel Xeon).", "r²SCAN+rVV10 single point with band energies, 2 runs (10 atoms): 7 s (80 k-points, bands at 98 k-points) and 9 s (36 k-points, bands at 99 k-points) on 16 vCPUs (Intel Xeon).", "r²SCAN+rVV10 single point with band energies, 3 runs (10 atoms): from 6 s (36 k-points, bands at 10 k-points) to 13 s (80 k-points, bands at 8 k-points) on 4 vCPUs, summing to 31 s.", "r²SCAN+rVV10 single point with Berry-phase polarisation, 17 runs (10 atoms, 320 k-points): 6 to 24 s each on 16 vCPUs, summing to 3.9 min.", "The learned potential PET-OMat, screening of polarisation-switching paths (10 atoms, 5 paths): 22 s on 4 vCPUs (AMD EPYC).", "Together these used 98 vCPU-minutes."]}}